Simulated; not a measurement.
{"formula": "Sr2CeHgS5", "space_group": "Cmc2_1", "property": "relaxed structure and formation energy", "method": {"name": "r²SCAN+rVV10", "program": "dft", "known_error": "On compounds with a large volume per atom in our tests, it missed measured formation enthalpies by 0.06 eV per atom and volumes by 1.7% on average. Its competing phases and elements may have used any of our builds. Put on one zero, their energies agreed within 0.13 meV per atom in nine of ten, but about one magnetic run in fifty ended in another state."}, "notes": ["A learned potential took the relaxation's first steps, and DFT finished it. No distortion of lower symmetry was looked for, except any that an order of spins or orbitals brings, so the crystal may be unstable against one.", "The values with spin–orbit coupling rest on a further run, with no atom moved. All the others leave it out.", "The hull is built from a list of measured and predicted phases of these elements, in the same method. Most of those were relaxed by a learned potential and then loosely by DFT, which in a few left the potential's cell as it was.", "A label such as Sr1 counts that element's sites, in the structure's order.", "Our list of phases has no other structure of this formula, so none was compared.", "r²SCAN leaves the 4f electron of trivalent Ce at the Fermi level, which can make an insulator a metal. A partly filled 4f shell has several states in r²SCAN, and a calculation can end in one that is up to 0.1 eV per atom above the lowest.", "Without spin–orbit coupling, a narrow gap in r²SCAN+rVV10 of a compound of Sb, Te, Hg or Tl can be too wide as well as too narrow.", "With spin–orbit coupling a gap in r²SCAN+rVV10 is usually too narrow, so it needn't be nearer the real one than the gap without."], "caution": "Some of these results are doubtful; see the notes after them.", "structure": {"cell": {"a": 4.092, "b": 17.432, "c": 12.429}, "sites": [["Sr", "4a", 0, 0.1091, 0], ["Sr", "4a", 0, 0.1253, 0.3738], ["Ce", "4a", 0, 0.209, 0.6724], ["Hg", "4a", 0, 0.4634, 0.23], ["S", "4a", 0, 0.0564, 0.6166], ["S", "4a", 0, 0.2865, 0.0255], ["S", "4a", 0, 0.303, 0.3201], ["S", "4a", 0, 0.3612, 0.6815], ["S", "4a", 0, 0.4967, 0.9167]], "relaxed_in": "r²SCAN+rVV10", "before_relaxation": {"source": "a calculated one from the Alexandria database", "space_group": "Cmc2_1", "cell": {"a": 4.13, "b": 17.621, "c": 12.591}, "sites": [["Sr", "4a", 0, 0.1074, 0], ["Sr", "4a", 0, 0.1255, 0.3701], ["Ce", "4a", 0, 0.2105, 0.6672], ["Hg", "4a", 0, 0.4602, 0.2274], ["S", "4a", 0, 0.0584, 0.6124], ["S", "4a", 0, 0.2846, 0.022], ["S", "4a", 0, 0.3011, 0.3122], ["S", "4a", 0, 0.3618, 0.6782], ["S", "4a", 0, 0.4969, 0.9127]]}}, "values": {"formation_energy_eV_per_atom": -1.825, "energy_above_hull_meV_per_atom": 29, "cohesive_energy_eV_per_atom": 4.53, "band_gap_eV": 0.72, "gap_is_direct": true, "least_direct_gap_eV": 0.72, "density_g_per_cm3": 5.07, "volume_Å3_per_atom": 24.63, "magnetic_order": "none", "formation_energy_with_spin_orbit_eV_per_atom": -1.831, "band_gap_with_spin_orbit_eV": 0.58, "least_direct_gap_with_spin_orbit_eV": 0.63, "dimensions_of_bonding": 3, "is_polar": true, "nearest_neighbours_Å": {"Hg–S": 2.42, "Ce–S": 2.66, "Sr–S": 3.0}, "neighbours": {"Sr1": "8 S at 3.02 to 3.40 Å", "Sr2": "8 S at 3.00 to 3.25 Å", "Ce": "6 S at 2.66 to 2.76 Å [CeS₆ octahedron, angles 82 to 96°]", "Hg": "5 S (3 at 2.42 to 2.51 and 2 at 3.01 to 3.12 Å) [HgS₃ trigonal plane]", "S1": "2 Hg at 2.51 Å, 1 Ce at 2.75 Å and 2 Sr at 3.23 and 3.25 Å", "S2": "2 Ce at 2.74 Å (96° apart) and 3 Sr (1 at 3.11 and 2 at 3.18 Å)", "S3": "2 Ce at 2.76 Å, 1 Hg at 3.01 Å and 3 Sr (1 at 3.17 and 2 at 3.40 Å)", "S4": "1 Ce at 2.66 Å, 4 Sr (2 at 3.09 and 2 at 3.15 Å) and 1 Hg at 3.12 Å", "S5": "1 Hg at 2.42 Å and 4 Sr (2 at 3.00 and 2 at 3.02 Å)"}, "shortest_distances_of_other_pairs_Å": {"Ce–Hg": 3.71, "Sr–Hg": 3.92, "Sr–Ce": 3.99}, "lowest_mixture_of_other_formulas": [{"formula": "SrHgS2", "space_group": "Pnnm", "share_of_atoms": 0.37, "formation_energy_eV_per_atom": -1.368, "structure_is_from": "OQMD"}, {"formula": "Ce3S5", "space_group": "Pnma", "share_of_atoms": 0.296, "formation_energy_eV_per_atom": -2.321, "structure_is_by_analogy": true}, {"formula": "SrS", "space_group": "Fm-3m", "share_of_atoms": 0.185, "formation_energy_eV_per_atom": -2.489, "structure_is_from": "the Materials Project"}, {"formula": "Sr2HgS5", "space_group": "Pnma", "share_of_atoms": 0.148, "formation_energy_eV_per_atom": -1.343, "structure_is_by_analogy": true}], "energy_above_that_mixture_meV_per_atom": 29}, "notes_on_the_results": {"notes": ["Through its 8 S, Sr1 shares faces with 3 Sr, edges with 3 Sr, 3 Ce and 4 Hg, and corners with 4 Sr and 3 Ce. Through its 8 S, Sr2 shares faces with 3 Sr and 1 Ce, edges with 3 Sr, 2 Ce and 2 Hg, and corners with 4 Sr, 2 Ce and 3 Hg. Through its 6 S, Ce shares a face with 1 Sr, edges with 5 Sr, 2 Ce and 2 Hg, and corners with 5 Sr and 1 Hg. Through its 5 S, Hg shares edges with 6 Sr and 2 Ce, and corners with 3 Sr, 1 Ce and 2 Hg (Hg–S–Hg 109°).", "The formation energy is relative to fcc Sr (ferromagnetic in r²SCAN+rVV10, unlike the real metal; the moments lower that metal by about 8 meV per Sr atom), fcc Ce, solid Hg and orthorhombic S₈.", "No moments survive from a start with parallel spins.", "The band gap is direct, at Γ. The conduction bands are as low at the zone-boundary point k = (0, 1, 0), to within 0.01 eV. Here k is in the reciprocal axes of the conventional cell.", "Its Ce comes out tetravalent, with no moment, which is doubtful in a compound without N, O, F or Cl: in our tests Ce was trivalent in all 30 such compounds that had a gap and a measured structure, though most of their formulas ask for that. So the real crystal, if it exists, may have moments on Ce, and then a narrower gap or none, whatever the method's usual error."]}, "run_times": {"relaxation_and_ground_state": ["The learned potential PET-MAD, first guess at the structure, which DFT may not use (18 atoms): 10 s on 4 vCPUs (AMD EPYC).", "r²SCAN+rVV10 single point, 2 runs (18 atoms, 24 k-points): 27 s and 75 s (spin-polarised) on 4 vCPUs (Intel Xeon).", "r²SCAN+rVV10 single point, 2 runs (18 atoms): 17 s (120 k-points) and 28 s (160 k-points) on 16 vCPUs (Intel Xeon).", "r²SCAN+rVV10 relaxation (18 atoms, 81 k-points, 7 steps): 35 s on 16 vCPUs (Intel Xeon).", "r²SCAN+rVV10 single point with band energies, 2 runs (18 atoms, 81 k-points): 27 s (bands at 18 k-points) and 44 s (bands at 86 k-points) on 16 vCPUs (Intel Xeon).", "r²SCAN+rVV10+SOC single point with band energies, 2 runs (18 atoms, 24 k-points): 44 s (with a search for the band edges over many further k-points) and 96 s (bands at 10 k-points) on 16 vCPUs (Intel Xeon).", "Together these used 85 vCPU-minutes."]}}